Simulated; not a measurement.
{"property": "capture of carriers at a defect's level", "host": "wurtzite AlN", "formula": "AlN", "space_group": "P6_3mc", "defect": "Pd on a site of Al", "symbol": "Pd_Al", "level": "(-1/-2)", "series": ["Capture at the levels of Pd_Al in wurtzite AlN", "Capture at the (-1/-2) level of Pd_Al in wurtzite AlN, alone and with a neighbouring defect", "Capture at the (-1/-2) level of defects on a site of Al in wurtzite AlN", "Capture at the (-1/-2) level of Pd on a cation's site, in several hosts"], "method": "Every value is calculated by DFT, and not measured, in our plane-wave PAW DFT code. Each is under its method's name: the screened hybrid HSE06; DD-r²SCAN, which is r²SCAN with a share of 1/ε∞ = 0.236 of unscreened exact exchange; the middle-range hybrid HISS; or plain r²SCAN, whose gap is too narrow. The cell has 160 sites, on r²SCAN's lattice, with one mean-value k-point and smooth cutoffs centred on 480 eV (HSE06 and HISS) and 510 eV (DD-r²SCAN and r²SCAN). Each charge's start came from a search of many sites, shapes and spins in r²SCAN and HSE06. HSE06 relaxed those starts. To find two states that a downhill path joins, one charge's structure is then given the other charge and relaxed. Each method relaxed both states at those spins, and followed each along the line through the minima, with closed shells kept unpolarised. Lower electronic states were searched for at both minima's structures, and not at the other points. The points take a looser SCF tolerance than the default, which moved a test's energy by under 0.2 meV. Where the carrier leaves its orbital on the defect, the difference of the two curves is extended as a straight line. Levels have Kumagai and Oba's correction (Phys. Rev. B 89, 195205), and count from that method's own band edges. The ions beyond the cell are added, as a second vibration that a point charge displaces, to the relaxation energies, Huang–Rhys factors, light, barriers and cross-sections. Cross-sections follow Alkauskas, Yan and Van de Walle (Phys. Rev. B 90, 075202), on each method's anharmonic curves. All take HSE06's electron–phonon coupling with the bands within 26 meV of the edge, uncorrected for the cell's charge, and a point charge's Sommerfeld factor at HSE06's harmonic mean mass. That analysis is by our own code. There is no spin–orbit coupling, dispersion term, vibrational entropy or narrowing of the gap by vibrations.", "lab_check": {"result": "This kind missed most of the marks that were set before it was compared with measurements. Only its levels passed. The figures are HSE06's, mostly for Si, Ge and GaN, and no gate oxide or silicon nitride was checked.", "levels": "Passed in HSE06 and DD-r²SCAN, and missed in the other two. 55 of 57 were found, and missed by 0.13 eV on average (10% of the gap), and by up to 0.67. DD-r²SCAN's missed by 0.13, HISS's by 0.18 and r²SCAN's by 0.28. Differences within a host missed by 0.14 eV, which is 90% of their mean size, though those over 0.2 eV had the right sign in 93% of pairs. The only three in oxides (Ga₂O₃ and ZnO) were all about 0.4 eV too shallow (34 to 71% of their depth). HSE06's gaps of GaN and AlN are 8% too narrow, and the other hybrids' 5 to 16% too wide. Oxides' gaps may be further off.", "relaxation_energies": "Missed. 20 were too large by 0.17 eV on average (53% of the measured mean), as an offset and not a factor, and the other hybrids' were larger still. In GaN about 0.07 eV of that comes from how the measured ones are defined. Changes within a host were good to 28%, and those over 0.1 eV had the right sign in 96% of pairs. Ten phonon energies were 37% too low, largely as they leave out the ions beyond the cell.", "light": "Missed. All 16 energies were too low, by 0.45 eV on average (17%; DD-r²SCAN's missed by 12% and HISS's by 11%) and by up to 1.3 in ZnO, though changes over 0.2 eV within a host all had the right sign. Ten widths in GaN were within 11% on average, but their order was unreliable.", "cross_sections": "Missed badly. 30 of 44 got a value. The 16 that release under three times their relaxation energy were off by a median factor of 10, and by up to 10⁵. The other 14 were off by a median factor of about 6,000, and by up to 10¹⁰ or more, nearly all too low, as were all 7 at attractive centres.", "barriers": "Missed. The cross-sections' own had a value for only 11, which missed by 0.02 eV on average, or as much as their size. Of the 16 classical barriers on the curves, 8 were under 0.1 eV, and the rest were 0.12 to 2.3 eV. So a high barrier or a small cross-section here doesn't show that the real capture is slow."}, "known_error": "A random sample, of 69 levels of 25 defects, was repeated in HSE06 in a cell about twice as large, at one k-point. In gaps over 2 eV the levels moved by 0.3% of the gap on average, the relaxation energies by 1.5% of their mean and the barriers by 5% of theirs. In narrower gaps those were 1.3%, 7% and 27%, the last mostly in a few cases. Cross-sections typically moved under twofold, but at worst by over 10⁵ (in Ge). By the later, fuller set of those repeats, about one in nine distances between the minima, and one in seven Huang–Rhys factors, moved by 10% or more. Searching 26 crossings in all coordinates changed their barriers by about 20% of their mean, and lowered 5 by over 0.1 eV. In a small cell, VASP's HSE06 repeated 172 sums of the two relaxation energies to 0.3% of their mean in the wider gaps, and to 0.5% in the narrower. In one more it ended in another electronic state, and was 55% higher. A barrier that rests on an extended curve is rough. Searching 47 defects again, with three times the random moves, found a state that was over 0.1 eV lower at 5 of their 154 stable charges (3%), all in oxides.", "definitions": "Q is the mass-weighted distance along the straight line from the higher charge's minimum (x = 0) to the lower's (x = 1). A charge's relaxation energy is its energy at the other's structure above its own minimum. Its phonon energy is from the cell's curvature along Q about that minimum, and its Huang–Rhys factor counts the phonons in its relaxation. A barrier on the curves is the least classical energy at which the two states meet, with the carrier at its band's edge. Tunnelling or a crossing off the line can make a real activation energy far lower, and a repulsive centre's field adds to it. Marcus's is (released − λ)²/4λ, for the mean relaxation energy λ, where the two are within twofold. A capture is inverted if it releases more than the final charge's relaxation energy. Light's energies are vertical ones, between the level and that band's edge. They're given where they lie in the gap and both charges keep the carrier on the defect, and don't show that it glows. A width is at half height, for a Gaussian. It takes one vibration along the line for all those in the cell, and so is narrower than they would give wherever soft and stiff ones both take part. A cross-section is for direct capture by many phonons alone, into one final structure, and is the coefficient over √(3kT/m), with the density-of-states mass. It leaves out capture through excited or hydrogen-like states, other vibrations, Auger capture and light, so a real one can be far larger. The carrier is taken to be in its band, though many oxides trap holes by themselves. A host's atom between the sites, with an empty site beside it, has sometimes just swung aside by about 1 Å, with its bonds whole. A small v is a vacancy.", "band_gap_eV": {"HSE06": 5.59, "DD-r²SCAN": 6.65, "HISS": 6.62, "r²SCAN": 4.91}, "level_above_valence_band_eV": {"HSE06": 3.5, "DD-r²SCAN": 4.05, "HISS": 3.92, "r²SCAN": 3.07}, "distance_between_the_minima_u½Å": {"HSE06": 1.44, "DD-r²SCAN": 1.47, "HISS": 1.3, "r²SCAN": 1.96}, "longest_move_of_an_atom_Å": {"HSE06": 0.11, "DD-r²SCAN": 0.11, "HISS": 0.11, "r²SCAN": 0.17}, "part_of_each_relaxation_energy_from_ions_beyond_the_cell_eV": 0.2, "states": [{"charge": -1, "net_spin_μB": 2, "structure_in_HSE06": "One Pd lies on a 4-fold site of Al, with 4 N at 2.13 to 2.17 Å.", "relaxation_energy_eV": {"HSE06": 0.65, "DD-r²SCAN": 0.68, "HISS": 0.71, "r²SCAN": 0.67}, "phonon_energy_meV": {"HSE06": 45, "DD-r²SCAN": 45, "HISS": 52, "r²SCAN": 34}, "Huang_Rhys_factor": {"HSE06": 12.0, "DD-r²SCAN": 13.0, "HISS": 12.0, "r²SCAN": 16.0}}, {"charge": -2, "net_spin_μB": 1, "structure_in_HSE06": "One Pd lies on a 4-fold site of Al, with 4 N at 2.15 to 2.30 Å.", "relaxation_energy_eV": {"HSE06": 0.63, "DD-r²SCAN": 0.66, "HISS": 0.7, "r²SCAN": 0.6}, "phonon_energy_meV": {"HSE06": 41, "DD-r²SCAN": 41, "HISS": 48, "r²SCAN": 29}, "Huang_Rhys_factor": {"HSE06": 12.0, "DD-r²SCAN": 13.0, "HISS": 12.0, "r²SCAN": 15.0}}], "electron_capture": {"reaction": "Pd_Al(-1) + e⁻ → Pd_Al(-2)", "centre": "repulsive", "energy_released_eV": {"HSE06": 2.09, "DD-r²SCAN": 2.6, "HISS": 2.69, "r²SCAN": 1.83}, "barrier_rests_on_an_extended_curve_in": "DD-r²SCAN and r²SCAN", "Marcus's_barrier_eV": {"HSE06": 0.82, "DD-r²SCAN": 1.37, "HISS": 1.41, "r²SCAN": 0.57}, "emitted_light_eV": {"HSE06": 1.46, "DD-r²SCAN": 1.93, "HISS": 2.0, "r²SCAN": 1.23}, "its_width_at_0_K_eV": {"HSE06": 0.47, "DD-r²SCAN": 0.48, "HISS": 0.51, "r²SCAN": 0.43}, "absorbed_light_that_frees_the_carrier_eV": {"HSE06": 2.75, "DD-r²SCAN": 3.28, "HISS": 3.4, "r²SCAN": 2.5}, "doubts_on_the_cross_section": "In HSE06 the capture releases over three times its relaxation energy, where one vibration gives far too little, and other routes usually take over.", "direct_multiphonon_cross_section_at_300_K_cm²": {"HSE06": 2.2e-23, "DD-r²SCAN": "under 1e-24", "HISS": "under 1e-24", "r²SCAN": 2.7e-22}, "in_HSE06": {"coupling_eV_per_u½Å": 0.027, "coupling_taken_at": "Pd_Al(-2)", "Sommerfeld_factor_at_300_K": 0.0077, "coefficient_at_300_K_cm³_per_s": 4.6e-16, "cross_section_cm²": {"150 K": 2.1e-24, "450 K": 1.4e-22}, "its_activation_energy_near_300_K_eV": 0.11}}, "hole_capture": {"reaction": "Pd_Al(-2) + h⁺ → Pd_Al(-1)", "centre": "attractive", "energy_released_eV": {"HSE06": 3.5, "DD-r²SCAN": 4.05, "HISS": 3.92, "r²SCAN": 3.07}, "barrier_rests_on_an_extended_curve_in": "HSE06, DD-r²SCAN, HISS and r²SCAN", "barrier_on_the_curves_eV": {"HSE06": "over 2.5", "DD-r²SCAN": "over 2.5", "HISS": "over 2.5"}, "Marcus's_barrier_eV": {"HSE06": "over 2.5", "DD-r²SCAN": "over 2.5", "HISS": "over 2.5", "r²SCAN": 2.35}, "emitted_light_eV": {"HSE06": 2.85, "DD-r²SCAN": 3.37, "HISS": 3.22, "r²SCAN": 2.4}, "its_width_at_0_K_eV": {"HSE06": 0.48, "DD-r²SCAN": 0.49, "HISS": 0.51, "r²SCAN": 0.45}, "absorbed_light_that_frees_the_carrier_eV": {"HSE06": 4.13, "DD-r²SCAN": 4.72, "HISS": 4.62, "r²SCAN": 3.67}, "doubts_on_the_cross_section": "In HSE06 the capture releases over three times its relaxation energy, where one vibration gives far too little, and other routes usually take over. An attractive centre often captures much faster through its hydrogen-like states.", "direct_multiphonon_cross_section_at_300_K_cm²": {"HSE06": "under 1e-24", "DD-r²SCAN": "under 1e-24", "HISS": "under 1e-24", "r²SCAN": "under 1e-24"}, "in_HSE06": {"coupling_eV_per_u½Å": 0.0009, "coupling_taken_at": "Pd_Al(-1)", "Sommerfeld_factor_at_300_K": 32.0}}, "agreement_between_methods": {"the_level_lies": {"in the gap's upper half": "HSE06, DD-r²SCAN, HISS and r²SCAN"}, "the_lower_barrier_on_the_curves_is": {"the electron's": "HSE06, DD-r²SCAN, HISS and r²SCAN"}, "the_electron's_capture_is": {"inverted": "HSE06, DD-r²SCAN, HISS and r²SCAN"}, "the_hole's_capture_is": {"inverted": "HSE06, DD-r²SCAN, HISS and r²SCAN"}, "range_of_λ_among_the_hybrids_as_percent_of_its_mean": 9}, "atoms_in_HSE06": {"orbital_that_takes_the_carrier": "By Löwdin's projections at x = 0.5 and one k-point, which can make like atoms differ, it has 53% on Pd1 (mostly d), 18% on N1 (mostly p) and 10% on N2 (mostly p), and 1% on the half of the atoms that is furthest from the defect.", "bonds_and_near_distances_that_change_most_Å_from_-1_to_-2": ["N1–Pd1 2.125 → 2.302", "N2–Pd1 2.127 → 2.203", "N1–Al4 1.844 → 1.799", "Al2–N1 1.854 → 1.811", "N2–Al3 1.843 → 1.804", "Al1–N2 1.852 → 1.820"], "columns": "atom | place at x = 0, in Å from the defect's middle | move to x = 1, in Å | moments at x = 0 and 1, in μB | Bader charges likewise", "nearest_atoms": ["Pd1 | 0.00 0.00 0.00 | 0.06 0.03 0.09 | 1.14 0.70 | 0.59 0.26", "N1 | -1.73 -1.05 -0.64 | -0.08 -0.02 -0.04 | 0.18 0.01 | -2.17 -2.34", "N2 | 1.72 -1.08 -0.64 | 0.07 -0.03 -0.03 | 0.15 0.04 | -2.20 -2.31", "N3 | -0.01 -0.04 2.14 | 0.00 0.00 0.10 | 0.17 0.09 | -2.18 -2.26", "N4 | -0.03 2.07 -0.65 | -0.01 0.01 -0.02 | 0.06 0.04 | -2.29 -2.30", "Al1 | 1.55 -0.95 -2.48 | 0.00 0.00 0.01 | 0.02 0.01 | 2.48 2.48", "Al2 | -1.58 -0.94 -2.48 | -0.01 0.00 0.02 | 0.02 0.01 | 2.48 2.48", "Al3 | 3.10 -0.05 0.02 | -0.03 0.00 0.00 | 0.02 0.00 | 2.48 2.48", "Al4 | -3.12 -0.04 0.02 | 0.01 -0.01 -0.01 | 0.02 0.00 | 2.48 2.48"]}, "curves_in_HSE06": {"columns": "x | Q in u½Å | the cell's energy in eV above its own minimum, of Pd_Al(-1) | of Pd_Al(-2). Brackets mark a point that the curve leaves out, as one charge's electrons are changing their state there or before it, and a dash one that wasn't obtained.", "points": ["-2.09 | -3.01 | 2.624 | –", "-1.58 | -2.27 | 1.420 | (3.123)", "-1.07 | -1.53 | 0.618 | 1.944", "-0.54 | -0.78 | 0.151 | 1.052", "0.00 | 0.00 | 0.000 | 0.432", "0.25 | 0.36 | 0.030 | 0.241", "0.50 | 0.72 | 0.118 | 0.106", "0.75 | 1.08 | 0.261 | 0.026", "1.00 | 1.44 | 0.454 | 0.000", "1.58 | 2.26 | (1.016) | 0.134", "2.22 | 3.19 | – | 0.589", "2.91 | 4.18 | – | 1.386", "3.65 | 5.24 | – | 2.584"]}, "host_crystal": {"primitive_cell_Å": ["3.1071 0.0000 0.0000", "-1.5536 2.6908 0.0000", "0.0000 0.0000 4.9789"], "supercell_matrix": [[-4, 0, 0], [1, -2, 2], [2, 5, 0]], "nearest_image_Å": 12.4, "means_over_directions_in_r²SCAN": {"optical_permittivity": 4.24, "static_permittivity": 8.23, "mean_longitudinal_optical_phonon_meV": 113}, "masses_of_one_band_and_valley_in_HSE06": {"electron": {"density_of_states": 0.3, "harmonic_mean": 0.3}, "hole": {"density_of_states": 1.6, "harmonic_mean": 0.64}}}, "run_times": ["HSE06 relaxation and search for lower electronic states in our DFT code, 3 runs (160 atoms): 30 to 45 s each on one H100.", "HSE06 in our DFT code: both charges' relaxations, the points of both curves, and the searches for lower electronic states (160 atoms): 194 s on one H100.", "HSE06 relaxation of the perfect supercell, and band edges in the primitive cell, in our DFT code (160 atoms): 16 s on one H200.", "HSE06 electron–phonon couplings with the band edges in our DFT code (160 atoms): 129 s on one H100.", "DD-r²SCAN in our DFT code: both charges' relaxations, the points of both curves, and the searches for lower electronic states (160 atoms): 271 s on one H100.", "DD-r²SCAN relaxation of the perfect supercell, and band edges in the primitive cell, in our DFT code (160 atoms): 17 s on one H200.", "HISS in our DFT code: both charges' relaxations, the points of both curves, and the searches for lower electronic states (160 atoms): 296 s on one H100.", "HISS relaxation of the perfect supercell, and band edges in the primitive cell, in our DFT code (160 atoms): 34 s on one H200.", "r²SCAN in our DFT code: both charges' relaxations, the points of both curves, and the searches for lower electronic states (160 atoms): 847 s on 32 vCPUs (AMD EPYC 9755).", "r²SCAN relaxation of the perfect supercell, and band edges in the primitive cell, in our DFT code (160 atoms): 12 s on one H200."]}